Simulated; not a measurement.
{"formula": "SrY2Si3O10", "space_group": "P-1", "property": "point defect", "of": {"defect": "N on O's site", "site": ["O", "2i", 0.2397, 0.8859, 0.4883]}, "method": {"name": "HSE06 supercell at one k-point, with the atoms held where r²SCAN left them after a search in PBEsol, and corrected for its size", "program": "VASP 6.6.1, with our DFT code for the band gap and the permittivities, and pydefect 0.10.1 for the correction"}, "notes": ["Only the nearest neighbours are listed, so longer bonds may be left out.", "The remaining notes are on the crystal's structure and ground state.", "The gap in r²SCAN is typically 20 to 30% too narrow, by our tests."], "caution": "Some of these results are doubtful; see the notes after them.", "values": {"host_band_gap_eV": 6.82, "stable_charges": [2, 1, 0, -1], "transition_levels": [{"charges": "+2/+1", "above_valence_band_eV": 0.86, "below_conduction_band_eV": 5.96}, {"charges": "+1/0", "above_valence_band_eV": 1.81, "below_conduction_band_eV": 5.01}, {"charges": "0/-1", "above_valence_band_eV": 2.64, "below_conduction_band_eV": 4.18}]}, "structure": {"cell": {"a": 6.763, "b": 6.901, "c": 9.281, "alpha": 72.31, "beta": 86.39, "gamma": 88.05}, "sites": [["Sr", "2i", 0.0977, 0.4057, 0.3179], ["Y", "2i", 0.3406, 0.237, 0.6903], ["Y", "2i", 0.3609, 0.7458, 0.9927], ["Si", "2i", 0.1651, 0.8583, 0.3319], ["Si", "2i", 0.1726, 0.2272, 0.0412], ["Si", "2i", 0.3791, 0.755, 0.6273], ["O", "2i", 0.0303, 0.2781, 0.618], ["O", "2i", 0.0329, 0.7088, 0.0371], ["O", "2i", 0.1153, 0.0855, 0.2195], ["O", "2i", 0.2397, 0.8859, 0.4883], ["O", "2i", 0.2698, 0.5445, 0.7169], ["O", "2i", 0.3184, 0.3994, 0.0656], ["O", "2i", 0.3226, 0.1029, 0.9546], ["O", "2i", 0.3308, 0.7427, 0.2506], ["O", "2i", 0.3862, 0.8945, 0.7404], ["O", "2i", 0.4116, 0.2929, 0.4482]], "relaxed_in": "r²SCAN", "starting_structure": "a measured one from the Crystallography Open Database"}, "ground_state": {"method": "r²SCAN", "program": "our DFT code", "energy_above_hull_meV_per_atom": 0, "magnetic_order": "none"}, "notes_on_the_results": {"notes": ["Charges from +3 to −1 were calculated, in a supercell of 64 atoms whose images lie 9.5 Å apart. There, at one mean-value k-point, away from Γ, VASP relaxed 19 defect structures with PBEsol, and then, with r²SCAN, the best at each charge that the defect held. A relaxation stops, often at its first step in the second functional, once it is predicted to gain under 4 meV more in the first or 8 meV in the second, and that gain is counted. One that runs out of steps may have up to 50 meV left. The size correction (after Kumagai and Oba) uses a static permittivity of 8.7 to 11.2 by axis. Of three sites it is on the one that is lowest at a charge of −1, by 0.18 and 0.75 eV in PBEsol. Its other charges were started only there, and on another site its levels may differ. Of the ten sites that O has, only three were calculated.", "VASP then ran HSE06 on five of the defect's structures and on the perfect cell, with the atoms held. Those are the states that were stable in r²SCAN or might become so, and the hybrid hasn't tested any other charge. The valence-band top is the perfect cell's highest level, moved by r²SCAN's step from its k-point to the true top, and the gap of 6.8 eV is HSE06's by our DFT code.", "As the Fermi level rises through the gap, the defect's charge goes from +2 to +1, then 0, then −1. (+2/+1) lies 0.86 eV above the valence-band top and 5.96 eV below the conduction-band bottom. (+1/0) lies 1.81 eV above the valence-band top and 5.01 eV below the conduction-band bottom. (0/−1) lies 2.64 eV above the valence-band top and 4.18 eV below the conduction-band bottom.", "Counting from the valence-band top, the study from r²SCAN's energies, in the same gap, has (+2/+1) at 0.94 eV; (+1/0) at 1.58 eV; (0/−1) at 2.69 eV.", "At a charge of −1, it has 2 Si at 1.66 Å, where O had 2 Si at 1.63 to 1.66 Å. At a charge of 0, with one unpaired electron and 74% of the atoms' spin on one N, it has 2 Si at 1.72 Å, where O had 2 Si at 1.63 to 1.66 Å. At a charge of +1, it has 1 O at 1.51 Å and 2 Si at 1.77 Å, where O had 2 Si at 1.63 to 1.66 Å, and lies 0.5 Å off the site, and one O atom has moved 1.0 Å towards the defect's site. At a charge of +2, with one unpaired electron and 66% of the atoms' spin on one N, it has 1 O at 1.40 Å and 1 Si at 1.85 Å, where O had 2 Si at 1.63 to 1.66 Å (of which 1 Si is now 1.87 Å away), and lies 0.5 Å off the site, and one O atom has moved 1.1 Å towards the defect's site.", "At a charge of +3, HSE06 leaves a force of 1.5 eV/Å, net of any in the perfect cell, on an atom of a localised state that misses being stable by 0.21 eV, so that state might gain up to some tenths of an eV by relaxing.", "In the study in r²SCAN, the last hole at a charge of +2 is bound hardly more deeply, if at all, than one that traps itself in the perfect crystal, which gains 1.02 eV with its self-interaction avoided. So it may belong or pass to the host, and that charge may not be stable. HSE06 often makes so wide a gap too narrow, by a few tenths of an eV or, in the widest, by over 2 eV, so levels may lie further from one edge or both than is given, and one just inside the true gap may be missed."], "on_the_method": {"known_error": "Only two deep acceptors' levels were checked, which were 0.06 and 0.13 eV deeper than measured."}}, "run_times": {"this_property": ["Our DFT code, r²SCAN single point (32 atoms, 24 k-points): 6 s on 16 vCPUs (AMD EPYC).", "Our DFT code, HSE06 single point with band energies (32 atoms, 18 k-points, bands at 1 k-point): 2.8 min on 16 vCPUs (AMD EPYC).", "Our DFT code, r²SCAN single point with band energies (32 atoms, 54 k-points, bands at 4 k-points): 13 s on 16 vCPUs (Intel Xeon).", "Our DFT code, r²SCAN DFPT Γ-point phonons, permittivity and Born charges with their ground state (32 atoms, 24 k-points, further k-points of its own for the field's response): 86 s on 16 vCPUs (AMD EPYC).", "pydefect, finite-size charge corrections, 24 runs: 2 to 3 s each on 4 vCPUs, summing to 52 s.", "Its runs, timed or not, include those on the perfect crystal, and the semilocal search for the defect's structures."]}}